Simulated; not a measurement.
{"formula": "C12H12NO2P", "space_group": "P2_1", "property": "Bader charges", "method": {"name": "r²SCAN+rVV10, with Bader's analysis of the density", "program": "our DFT code", "known_error": "In our tests on over 100 crystals, our DFT code's and VASP's mean charges of an element differed by 0.01 e in the median, and by about 0.3 e at most, in perchlorates, where our DFT code's match a calculation with all the electrons."}, "notes": ["Sites are numbered by element in the order of the structure's list, and are given only where an element's atoms differ by 0.05 e or more.", "A Bader charge is not an oxidation state: in a salt it's usually smaller, and in an alloy it also counts how the atoms share the space.", "Our own script averages the atoms' charges, and gives any maximum of the density on a bond between two like atoms of a non-metal or metalloid to those atoms.", "The remaining notes are on the crystal's structure and ground state.", "In a crystal of molecules, the gap in r²SCAN+rVV10 was typically 35 to 45% narrower than by G₀W₀ in our tests."], "values": {"mean_charges_e": {"C": -0.15, "H": 0.15, "P": 3.37, "O": -1.16, "N": -1.04}, "charges_of_unlike_sites_e": {"C1": -0.03, "C2": -0.06, "C3": -0.05, "C4": -0.04, "C5": -0.04, "C6": -0.05, "C7": -0.04, "C8": -0.03, "C9": -0.72, "C10": -0.03, "C11": -0.7, "C12": -0.04, "H1": 0.07, "H2": 0.07, "H3": 0.06, "H4": 0.11, "H5": 0.07, "H6": 0.06, "H7": 0.07, "H8": 0.1, "H9": 0.64, "H10": 0.06, "H11": 0.47, "H12": 0.06, "O1": -0.8, "O2": -1.53}, "mean_basin_volumes_Å3": {"C": 12.0, "H": 5.9, "P": 4.5, "O": 16.6, "N": 13.7}}, "structure": {"cell": {"a": 8.435, "b": 5.668, "c": 11.715, "beta": 104.42}, "sites": [["C", "2a", 0.0273, 0, 0.1985], ["C", "2a", 0.0466, 0.7073, 0.8524], ["C", "2a", 0.0454, 0.3801, 0.1096], ["C", "2a", 0.1853, 0.637, 0.4928], ["C", "2a", 0.1934, 0.9647, 0.2105], ["C", "2a", 0.211, 0.4265, 0.4391], ["C", "2a", 0.2123, 0.3466, 0.122], ["C", "2a", 0.2743, 0.6859, 0.6071], ["C", "2a", 0.2866, 0.138, 0.1723], ["C", "2a", 0.3243, 0.2633, 0.5003], ["C", "2a", 0.3884, 0.5232, 0.6686], ["C", "2a", 0.4121, 0.3102, 0.6149], ["H", "2a", -0.0129, 0.5407, 0.0694], ["H", "2a", 0.0467, 0.3658, 0.7737], ["H", "2a", 0.0958, 0.7636, 0.4462], ["H", "2a", 0.1767, 0.7324, 0.8625], ["H", "2a", 0.1417, 0.3874, 0.3501], ["H", "2a", 0.2501, 0.8016, 0.2485], ["H", "2a", 0.2546, 0.8493, 0.6497], ["H", "2a", 0.2854, 0.4792, 0.0921], ["H", "2a", 0.3561, 0.0866, 0.8572], ["H", "2a", 0.3432, 0.0982, 0.4589], ["H", "2a", 0.4411, 0.85, 0.0232], ["H", "2a", 0.4968, 0.1795, 0.6632], ["P", "2a", 0.4991, 0.5961, 0.816], ["O", "2a", 0.3412, 0.2515, 0.8786], ["O", "2a", 0.4246, 0.8091, 0.8579], ["N", "2a", 0.4977, 0.8424, 0.1115]], "relaxed_in": "r²SCAN+rVV10", "starting_structure": "a measured one from the Crystallography Open Database"}, "ground_state": {"method": "r²SCAN+rVV10", "program": "our DFT code", "energy_above_hull_meV_per_atom": 250, "magnetic_order": "none"}, "notes_on_the_results": {"notes": ["The basins leave out 2% of the cell, where the density is under 0.001 electrons per bohr³."]}, "run_times": {"this_property": ["Our DFT code, r²SCAN+rVV10 single point with Bader charges (56 atoms, 80 k-points): 40 s on 16 vCPUs (Intel Xeon)."]}}